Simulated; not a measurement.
{"formula": "ZnMn2O4", "space_group": "I4_1/amd", "property": "the electronic and static permittivities, Born charges and optical vibrations at Γ", "method": {"name": "the dielectric response, starting from the crystal as relaxed in revPBE", "program": "our DFT code", "run_in": "revPBE", "as_run": ["Our DFT code calculated the response to a field and the vibrations at Γ by perturbation theory in revPBE, for the relaxed crystal, in its magnetic order and averaged over that order's domains."], "by_quantity": ["birefringence: revPBE, of the electrons alone, at long wavelengths; in size", "refractive index: revPBE, of the electrons alone, at long wavelengths"], "in_general": "Perturbation theory gives the electronic permittivity and, except in most magnets, the Born charges. Where it can't take the ground state's functional, another stands in. Harmonic vibrations give the ions' part. Against measurements, r²SCAN's electronic permittivity was typically 5% off (HSE06's 2%), at worst 31% high or 66% low, and the top frequency 3%. Across 120 crystals, r²SCAN's static permittivity was typically 4% off below 20, and 21% above. Our DFT code gives the electrons' response and force constants. A repeat uses VASP. Our own scripts take slopes where runs give only forces or Berry phases, impose symmetry and sum rules, find the modes, and apply Gonze and Lee's formulas.", "caveats": ["In our tests r²SCAN's ε∞ was 7% above measurement in GaAs, but 29% in Cu₂O, whose band edge has d states."]}, "notes": ["Our DFT code calculated the response to a field and the vibrations at Γ by perturbation theory in revPBE, for the relaxed crystal, in its magnetic order and averaged over that order's domains."], "caution": "Some of these results are doubtful; see the notes after them.", "values": {"electronic_permittivity": 6.38, "static_permittivity": 14.7, "refractive_index": 2.527, "birefringence": 0.202, "lowest_optical_vibration_at_Γ_in_cm⁻¹": 115, "highest_vibration_at_Γ_without_the_longitudinal_shift_in_cm⁻¹": 626, "highest_vibration_at_Γ_with_the_longitudinal_shift_in_cm⁻¹": 658}, "structure": {"origin_choice": 2, "cell": {"a": 5.763, "c": 9.632}, "sites": [["Zn", "4a", 0, 0.75, 0.125], ["Mn", "8d", 0, 0, 0.5], ["O", "16h", 0, 0.0259, 0.253]], "relaxed_in": "revPBE", "starting_structure": "a measured one from the Crystallography Open Database"}, "notes_on_the_results": {"notes": ["Electronic permittivity ε∞, with the ions held: 6.72 in the plane of a and b and 5.71 along c, with a mean of 6.38. Well below the gap and above the vibrations, the mean gives a refractive index of 2.527, and the birefringence is 0.202, with the lower index for a field along c. In revPBE, whose gaps are usually too narrow, the least direct gap is only 1.14 eV, so the index and the figures that follow from it may be too large. In our tests r²SCAN's ε∞ was 7% above measurement in GaAs, but 29% in Cu₂O, whose band edge has d states.", "Born charges in e, as means over directions: Zn +2.46, Mn +3.08 (principal values +2.10, +2.26 and +4.90), O −2.16 (principal values −2.70, −2.21 and −1.56).", "Static permittivity, with the ions free and the cell held: 14.3 in the plane of a and b and 15.5 along c, with a mean of 14.7. Of the 8.30 that the ions add to the mean, 3.05 comes from the vibration at 462 cm⁻¹ (kinetic energy 67% O and 33% Mn), 2.71 from that at 237 cm⁻¹ (73% O, 17% Mn and 10% Zn) and 0.92 from that at 205 cm⁻¹ (53% O, 27% Mn and 21% Zn). The lowest vibration that adds 0.1 or more is at 115 cm⁻¹ (76% Mn, 13% O and 11% Zn), and adds 0.13. The polar vibrations' mean frequency, weighted by what each adds and taken over inverse squares, is 253 cm⁻¹.", "Optical vibrations at Γ, without the longitudinal shift, run from 115 to 626 cm⁻¹, and number 39. The lowest one's kinetic energy is 76% Mn, 13% O and 11% Zn, and the highest one's 100% O. With the field that a long polar wave brings, the highest frequency in any direction is 658 cm⁻¹, and that vibration's kinetic energy is 70% O and 29% Mn."], "on_the_method": {"caveats": ["In revPBE, whose gaps are usually too narrow, the least direct gap is only 1.14 eV, so the index and the figures that follow from it may be too large."]}}, "run_times": {"this_calculation": ["Our DFT code, revPBE DFPT Γ-point phonons, permittivity and Born charges with their ground state (14 atoms, 128 k-points, 128-point k-mesh for the field's response in a reduced basis, spin-polarised): 9.1 min on 16 vCPUs (Intel Xeon)."]}}